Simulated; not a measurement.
{"defect": "a vacancy of O", "passivant": "H", "place": "5.6 Å into the amorphous SiO₂ from interface 1, strained Si₀.₇₅Ge₀.₂₅(001) under SiO₂", "stack": "SiO₂ on strained Si₀.₇₅Ge₀.₂₅(001)", "series": ["the passivants of one O vacancy (at O153, a vacancy of O) in a stack of SiO₂ on strained Si₀.₇₅Ge₀.₂₅(001), by the passivant", "H at the O vacancy of amorphous SiO₂ in a stack of SiO₂ on strained Si₀.₇₅Ge₀.₂₅(001), by its depth at interface 1, strained Si₀.₇₅Ge₀.₂₅(001) under SiO₂", "H, at the vacancy that O153 leaves in a stack of SiO₂ on Si(001) (model 3), and in stacks of the same bonding, by the channel's share of Ge"], "model": "The clean cell has 208 atoms and is 10.9 × 10.9 Å in the plane. It repeats 18 Å of Si₀.₇₅Ge₀.₂₅ and 12 Å of amorphous SiO₂, with no vacuum. In the plane the Si₀.₇₅Ge₀.₂₅ has r²SCAN's lattice constant of Si (a = 5.444 Å). The alloy is ordered, but its atoms that bond to the film's anions are all Si, and so are those that bear H. Its band edges are those of a 16-atom cell of another order, which in r²SCAN lay within 0.06 eV (about 10% of the gap) of the mean of six random 64-atom ones. The film is one small, fully bonded network of about 2.2 g/cm³, which stands in for the glass. The channel's atoms with one, two and three bonds to O number 2, 5 and 2 at interface 1, and 2, 5 and 0 at interface 2. The cell has the bonds of a model of SiO₂ on Si(001). That is one of 48 networks that were annealed by switching bonds under a model of springs, with six H atoms on chosen sorts of site. The learned potential PET-MAD relaxed the lowest, and r²SCAN chose among eight for a low energy, a clean gap, a small field in the channel and a usual density. The cell was aged until 47 anneals and pushes with PET-MAD proposed nothing that r²SCAN put 0.01 eV lower. r²SCAN then relaxed its atoms and its period. A real interface has many local structures, and this is only one. The disorder of so small a cell leaves a built-in field of about 0.5 V/nm in the film, in HSE06, which shifts its levels with depth. The alloy's order has two planes of pure Si and two of half Ge in turn, which a trend with depth will follow. The three planes beside interface 2 have no Ge.", "method": "Plane-wave PAW DFT in our DFT code, with waves that fade out about a cutoff of 510 eV and end at 561, the one k-point (¼, ¼, ¼) and 0.01 eV of Gaussian smearing. The meta-GGA r²SCAN and the screened hybrid HSE06 each relaxed all the atoms, at a fixed lattice. The learned potential PET-MAD, which knows no charge, relaxed 48 starts of the bare defect and 46 with the passivant, and proposed their forms. Rough neutral single points, and then the relaxed states' orbitals, suggested which charges could be stable with the Fermi level between about -1.6 and 2.5 eV on HSE06's scale below. No charge past ±4 was tried, nor past ±2 in a cell that differs from the clean one only by an O atom or an added H. r²SCAN relaxed the likeliest forms, and any that were built by rule, with the charge +2, +1 or 0 when bare and +1, 0 or −1 with the passivant. In each charge that the bare defect or the passivated one held, it also relaxed any new form among the lowest two that another learned potential found from those forms and 32 or more distortions. For the bare and the passivated defect that search had two rounds, whose starts and forms are counted together, repeats included. The second had more and other distortions, and handed up to twice as many forms to r²SCAN. In the end each charge's Gaussian was moved across the layers from the defect's centre, by its fitted dipole over that charge and by 4 Å at most. The dipole was fitted again there, and that correction is the one used unless it gave a lower energy. The forms were then ranked again. HSE06 relaxed the lowest of them, and further starts. Each charge's lowest state was then solved again with a free spin and a search for lower electronic states. A charge counts only if it stays at the defect, and its periodic images are removed by this study's own solution of Komsa and Pasquarello's model for layered dielectrics. The single points are only of the charges that HSE06 holds. So small a cell can't show a shallow level. A layer's band edges are calculated apart, in the same functional on a k-mesh, and lined up by the potential at its inner atoms. They are the bulk material's, and lack a thin layer's confinement, though a monolayer's are those of the lone sheet. A crystal's have r²SCAN's shift from spin–orbit coupling, which nothing else has, and a glass's lie in the tails of its bands. No energy has vibrations or temperature.", "known_errors": "Against 10 measured activation energies of H₂'s reaction with dangling bonds and of the H's loss, with zero-point terms, HSE06 was 0.35 eV off on average (16% of their size). That missed our marks, but beat predicting no change between like cases. The others' mean misses were: HISS 0.36 eV (17%), r²SCAN 0.39 eV (18%). At the Si and Ge of a channel, its barriers counted from H₂ in the gas were on average 0.33 eV too low (21%), and its energies to free an H atom 0.48 eV too high (18%). Some of the measured barriers count from H₂ dissolved in the oxide, which could move that first error by 0.1 eV (6%) either way. Those are all in Si, SiGe, SiC or SiO₂, and no other material's, passivant's or step's energy was checked. r²SCAN's anharmonic X–H stretches were on average 2.6% from 12 measured ones, some of them on free surfaces. That failed our check, as it did no better between like cases than predicting no change. Against 10 measured levels of dangling bonds at Si and SiC under SiO₂, HSE06 was 0.58 eV off on average (28% of the gap). That failed our check, as it did no better between like cases than predicting no change. On Si its +1/0 levels were on average 0.31 eV too low (28%), and its 0/−1 levels 0.13 eV too high (12%). On SiC those of a C adatom over a second-layer C, which may not be the measured centre, were 2.01 eV too high (62%). Against 46 measured levels of main-group defects in bulk crystals, placed in the middle of such stacks' channels, HSE06 gave a value for 43, and was 0.13 eV off on average (7% of the gap). That missed our marks, but beat predicting no change between like cases. Against 24 measured levels of transition metals placed likewise, HSE06 was 0.18 eV off on average (13% of the gap). That passed our check. Against 9 measured levels in insulators, which are less surely assigned, HSE06 gave a value for 7, and was 0.54 eV off on average (8% of the insulator's calculated gap), mostly too low. That missed our marks, but beat predicting no change between like cases. Against 36 measured valence offsets at insulators, HSE06 was 0.73 eV off on average (36% of their size), mostly too low. That missed our marks, but beat predicting no change between like cases. HSE06's isotropic hyperfine couplings were a median of 22% from 9 measured ones. That missed our marks, but beat predicting no change between like cases. A 4×4 k-mesh moved r²SCAN's formation energies of seven defects by up to 0.03 eV (about 1%) in a stack on Si that is 12 Å wide, and a Si vacancy's by 0.18 eV (about 5%) in one of 11 Å. The search for forms had one round unless the method says two, and it can miss a lower one, above all in a glass. After one round, a harder search put some charge over 0.1 eV lower in r²SCAN in 18 of 70 random defects, by 0.55 eV on average (19% of those formation energies) and up to 1.3. After two, a third round did so in 8 of 50 others, by 0.47 eV on average (23% of those formation energies) and up to 1.0. A state with fewer than two unpaired electrons had our DFT code's light search for lower electronic states, and its standard one lowered none of 180 such states. In 139 defects, VASP's r²SCAN levels on the same structures differed by 0.02 eV on average (0.8% of the first layer's HSE06 gap). In 73 cases drawn at random, a wider search from another seed found a passivated form over 0.1 eV lower in r²SCAN for 21, by up to 3.44 eV (74% of its binding energy). In 69 cases, VASP's r²SCAN binding energy on the same structures differed by 0.03 eV on average (0.5%).", "notes": ["The lone interstitial: In HSE06's charge +1 it brings the new bond O182–H209. In HSE06's charge −1 it brings the new bond Si116–H209.", "Bare: Other charges were tried only in r²SCAN, which gave none that HSE06 took up. This cell can't show a shallow level.", "Bare: The defect may have further levels in its own layer's wider gap, since a charge whose orbital lies in the bands of Si₀.₇₅Ge₀.₂₅ can't be kept on it here.", "With the passivant: In r²SCAN the search found a lower electronic state for charge −1, whose energy is given without a relaxation of its own.", "With the passivant: The defect may have further levels in its own layer's wider gap, since a charge whose orbital lies in the bands of Si₀.₇₅Ge₀.₂₅ can't be kept on it here.", "With the passivant: At a level outside the gap of Si₀.₇₅Ge₀.₂₅, one of the two charges would in time give its carrier to those bands. It stays at the defect here, since this thin cell's gap is wider or its own atoms hold it."], "conventions": "Edges, levels and orbitals count from each functional's own valence edge of Si₀.₇₅Ge₀.₂₅, where that layer comes nearest to the bare defect, though a lone interstitial inside that layer counts from the edge at its own place. A built-in field makes that edge vary with depth, which moves any energy that changes the charge. A binding energy is what it takes to remove the passivant, and a reaction energy is negative where passivation gives energy off. An energy at an edge or at mid-gap has the Fermi level there in Si₀.₇₅Ge₀.₂₅, and each defect in its lowest held charge. Atoms keep their numbers in the clean stack, added ones follow those, and z runs across the layers. Each near atom is at its periodic image nearest the defect, so a bond may cross the cell's edge. An IAO charge is an atom's charge in our DFT code's intrinsic atomic orbitals.", "band_edges_eV": {"HSE06": {"Si₀.₇₅Ge₀.₂₅": {"valence": 0.0, "conduction": 0.91}, "amorphous SiO₂": {"valence": -4.08, "conduction": 3.4}}, "HISS": {"Si₀.₇₅Ge₀.₂₅": {"valence": 0.0, "conduction": 1.17}, "amorphous SiO₂": {"valence": -4.6, "conduction": 3.95}}, "TASK": {"Si₀.₇₅Ge₀.₂₅": {"valence": 0.0, "conduction": 0.84}, "amorphous SiO₂": {"valence": -3.87, "conduction": 4.62}}, "r²SCAN": {"Si₀.₇₅Ge₀.₂₅": {"valence": 0.0, "conduction": 0.57}, "amorphous SiO₂": {"valence": -3.47, "conduction": 2.9}}, "G₀W₀ from HSE06, in the bulk crystal, on HSE06's scale, with no like correction to the defect's levels": {"known_error": "G₀W₀'s edges aren't shown to be better than the hybrids'. It has no vertex terms or vibrations, its gap of Si is 1.41 eV, or 26% over the 1.12 measured at room temperature, and a start from r²SCAN made seven crystals' gaps 6 to 15% narrower.", "Si₀.₇₅Ge₀.₂₅": {"valence": -0.55, "conduction": 0.63}}}, "binding_energy_eV": {"against a free H atom": {"with both in charge 0": {"HSE06": 1.72, "HISS": 2.02, "r²SCAN": 1.81}, "at the valence edge": {"HSE06": 2.09, "HISS": 2.53, "r²SCAN": 1.89}, "at mid-gap": {"HSE06": 1.72, "HISS": 2.02, "r²SCAN": 1.81}, "at the conduction edge": {"HSE06": 1.72, "HISS": 2.02, "r²SCAN": 1.81}}, "against interstitial H, as found at one place 5.4 Å into the amorphous SiO₂": {"at the valence edge, where HSE06 gives that the charge +1": {"HSE06": 1.28, "r²SCAN": 1.32}, "at mid-gap, where HSE06 gives that the charge +1": {"HSE06": 1.37, "r²SCAN": 1.35}, "at the conduction edge, where HSE06 gives that the charge −1": {"HSE06": 1.05, "r²SCAN": 1.06}}}, "reaction_energy_at_mid-gap_eV": {"exchanging atoms with H₂ molecules": {"HSE06": 0.55, "HISS": 0.24, "r²SCAN": 0.52}}, "effect on the gap of Si₀.₇₅Ge₀.₂₅": {"bare, it is neutral across the gap; with the passivant, it has a deep level in the gap": ["HSE06", "HISS", "r²SCAN"], "bare, it is neutral across the gap; with the passivant, it is neutral across the gap": ["TASK"]}, "lowest_held_charges_as_the_Fermi_level_rises_through_that_gap": {"bare": {"HSE06": ["0"], "HISS": ["0"], "TASK": ["0"], "r²SCAN": ["0"]}, "passivated": {"HSE06": ["+1", "0"], "HISS": ["+1", "0"], "TASK": ["0"], "r²SCAN": ["+1", "0"]}}, "charge_transition_levels_eV": {"bare": "No deep level was found.", "passivated": {"+1/0": {"r²SCAN": 0.08}, "0/−1": {"HSE06": 1.55, "HISS": 1.93, "TASK": 1.57, "r²SCAN": 1.22}}}, "agreement_of_the_functionals": {"spread_of_the_binding_energy_at_mid-gap": "0.30 eV, or 17% of HSE06's binding energy", "all_give_the_reaction_with_the_elements_one_sign": true}, "bare_at_mid-gap_in_HSE06": [{"charge": "0", "net_spin_moment_mu_B": 0, "atoms": [{"atom": "Si118", "bonds_angstrom": {"O176": 1.612, "O194": 1.644, "O159": 1.651, "Si137": 2.52}, "bond_angles_degrees": [105.8, 106.0, 107.3, 107.6, 107.8, 121.7], "iao_charge": 1.4, "iao_charge_in_the_clean_stack": 1.86}, {"atom": "Si137", "bonds_angstrom": {"O198": 1.631, "O193": 1.637, "O201": 1.648, "Si118": 2.52}, "bond_angles_degrees": [102.2, 102.5, 109.4, 109.5, 112.9, 120.2], "iao_charge": 1.4, "iao_charge_in_the_clean_stack": 1.85}], "distances_across_the_defect_angstrom": {"Si118–Si137": 2.52}, "new_bonds_angstrom": {"Si118–Si137": 2.52}, "largest_move_of_a_host_atom_angstrom": {"within 5 Å": 0.43, "beyond": 0.41}, "included_correction_for_periodic_images_eV": 0.0}], "passivated_in_HSE06": [{"charge": "+1", "net_spin_moment_mu_B": 0, "atoms": [{"atom": "H209", "bonds_angstrom": {"Si118": 1.468}, "iao_charge": -0.19}, {"atom": "Si118", "bonds_angstrom": {"H209": 1.468, "O176": 1.607, "O194": 1.626, "O159": 1.632}, "bond_angles_degrees": [107.7, 108.5, 108.8, 109.4, 109.8, 112.6], "iao_charge": 1.59, "iao_charge_in_the_clean_stack": 1.86}, {"atom": "Si137", "bonds_angstrom": {"O201": 1.591, "O198": 1.594, "O193": 1.594, "O188": 1.854}, "bond_angles_degrees": [98.7, 104.8, 107.6, 114.6, 115.6, 115.8], "iao_charge": 1.83, "iao_charge_in_the_clean_stack": 1.85}], "distances_across_the_defect_angstrom": {"Si118–Si137": 4.8}, "new_bonds_angstrom": {"Si118–H209": 1.47, "Si137–O188": 1.85}, "largest_move_of_a_host_atom_angstrom": {"within 5 Å": 1.49, "beyond": 0.57}, "included_correction_for_periodic_images_eV": 0.14}, {"charge": "0", "net_spin_moment_mu_B": 1, "atoms": [{"atom": "H209", "bonds_angstrom": {"Si118": 1.469}, "iao_charge": -0.19}, {"atom": "Si118", "bonds_angstrom": {"H209": 1.469, "O176": 1.601, "O194": 1.625, "O159": 1.632}, "bond_angles_degrees": [107.2, 107.7, 108.9, 109.2, 109.7, 114.1], "iao_charge": 1.59, "iao_charge_in_the_clean_stack": 1.86}, {"atom": "Si137", "bonds_angstrom": {"O201": 1.62, "O198": 1.629, "O193": 1.637}, "bond_angles_degrees": [103.4, 109.5, 116.3], "iao_charge": 1.39, "iao_charge_in_the_clean_stack": 1.85}], "distances_across_the_defect_angstrom": {"Si118–Si137": 3.71}, "new_bonds_angstrom": {"Si118–H209": 1.47}, "largest_move_of_a_host_atom_angstrom": {"within 5 Å": 0.53, "beyond": 0.32}, "hirshfeld_spins": {"Si137": 0.62}, "hyperfine_couplings_MHz": [{"atom": "Si137", "isotope": "Si-29", "isotropic": -1269.2, "principal_values": [-1381.3, -1213.5, -1212.9]}, {"atom": "O201", "isotope": "O-17", "isotropic": -105.0, "principal_values": [-122.7, -96.8, -95.4]}, {"atom": "Si118", "isotope": "Si-29", "isotropic": -108.1, "principal_values": [-120.3, -102.0, -101.9]}, {"atom": "O193", "isotope": "O-17", "isotropic": -99.3, "principal_values": [-119.2, -90.0, -88.8]}], "localised_orbitals": [{"eV": -0.76, "spin": "up", "filling": 1.0, "share_on_the_near_atoms": 0.87, "largest_shares": {"Si137": 0.46, "H209": 0.12, "O201": 0.08, "O193": 0.07}}], "included_correction_for_periodic_images_eV": 0.0, "near_atoms_angstrom": {"H209": [-0.08, 0.15, 0.34], "Si118": [1.0, 0.26, 1.32], "Si137": [-0.59, -1.07, -1.76], "O176": [2.36, 0.65, 0.58], "O194": [1.18, -1.2, 2.01], "O198": [-2.08, -0.41, -1.76], "O159": [0.6, 1.44, 2.37], "O193": [-0.66, -2.58, -1.15], "O143": [-1.99, 1.68, 2.07], "O201": [-0.13, -0.94, -3.31], "Si140": [-0.62, 2.52, 2.38], "O180": [-2.27, -2.8, 0.93], "O179": [1.69, 2.56, -2.13], "O164": [-3.44, -0.53, 1.63], "Si132": [-1.41, -3.64, -0.17], "O163": [-0.35, 3.71, 1.31], "Si117": [-3.07, 0.56, -2.59], "Si130": [-2.98, 0.57, 2.72], "Si116": [1.36, -1.91, 3.44]}}, {"charge": "−1", "net_spin_moment_mu_B": 0, "atoms": [{"atom": "H209", "bonds_angstrom": {"Si137": 1.453}, "iao_charge": -0.14}, {"atom": "Si118", "bonds_angstrom": {"O176": 1.704, "O194": 1.725, "O159": 1.75}, "bond_angles_degrees": [96.2, 97.8, 104.1], "iao_charge": 0.86, "iao_charge_in_the_clean_stack": 1.86}, {"atom": "Si137", "bonds_angstrom": {"H209": 1.453, "O193": 1.633, "O198": 1.634, "O201": 1.654}, "bond_angles_degrees": [98.6, 99.6, 110.1, 110.5, 113.4, 122.5], "iao_charge": 1.51, "iao_charge_in_the_clean_stack": 1.85}], "distances_across_the_defect_angstrom": {"Si118–Si137": 3.27}, "new_bonds_angstrom": {"Si137–H209": 1.45}, "largest_move_of_a_host_atom_angstrom": {"within 5 Å": 0.77, "beyond": 0.28}, "localised_orbitals": [{"eV": 0.89, "spin": "both", "filling": 1.0, "share_on_the_near_atoms": 0.95, "largest_shares": {"Si118": 0.57, "O159": 0.09}}], "included_correction_for_periodic_images_eV": 0.14}], "hydrogen's_vibrations_in_r²SCAN": {"charge": "0", "stretches_with_only_that_bond's_atoms_moving_per_cm": [{"bond": "Si118–H209", "length_angstrom": 1.469, "with_H": {"harmonic": 2247, "anharmonic_fundamental": 2167}, "with_D": {"harmonic": 1617, "anharmonic_fundamental": 1575}}], "harmonic_modes_of_its_H_with_all_other_atoms_held_per_cm": [779, 843, 2213], "their_zero_point_energy_eV": {"H": 0.238, "D": 0.168}}, "higher_forms_with_the_passivant": {"charge +1": {"r²SCAN": [{"eV_higher": 0.22, "net_spin_moment_mu_B": 0, "new_bonds_angstrom": {"Si118–H209": 1.66, "Si137–H209": 1.75}}, {"eV_higher": 0.95, "net_spin_moment_mu_B": 0, "new_bonds_angstrom": {"Si118–Si137": 2.54, "O193–H209": 1.02}}, {"eV_higher": 1.07, "net_spin_moment_mu_B": 0, "new_bonds_angstrom": {"Si118–Si137": 2.54, "O198–H209": 1.03}}, {"eV_higher": 1.26, "net_spin_moment_mu_B": 0, "new_bonds_angstrom": {"Si118–Si137": 2.54, "O176–H209": 1.02}}]}, "charge 0": {"r²SCAN": [{"eV_higher": 0.11, "net_spin_moment_mu_B": 1, "new_bonds_angstrom": {"Si137–H209": 1.46}}, {"eV_higher": 0.15, "net_spin_moment_mu_B": 1, "new_bonds_angstrom": {"Si118–H209": 1.46}}]}, "charge −1": {"r²SCAN": [{"eV_higher": 0.04, "net_spin_moment_mu_B": 0, "new_bonds_angstrom": {"Si137–H209": 1.45}}, {"eV_higher": 0.07, "net_spin_moment_mu_B": 0, "new_bonds_angstrom": {"Si118–H209": 1.46}}, {"eV_higher": 0.13, "net_spin_moment_mu_B": 0, "new_bonds_angstrom": {"Si137–H209": 1.46}}]}}, "run_times": ["r²SCAN relaxation in our DFT code, 33 runs (207 to 209 atoms): 37 to 636 s each on 16 vCPUs (AMD EPYC, AMD EPYC 9755, Intel Xeon).", "search of the defect's forms with the learned potential PET-MAD, 6 runs (207 to 209 atoms): 121 to 643 s each on 16 vCPUs (AMD EPYC, Intel Xeon).", "r²SCAN single point with a search for lower states in our DFT code, 5 runs (207 to 209 atoms): 95 to 193 s each on 16 vCPUs (AMD EPYC, Intel Xeon).", "r²SCAN rough single points on the proposed forms in our DFT code, 9 runs (207 to 209 atoms): 22 to 132 s each on 16 vCPUs (AMD EPYC, AMD EPYC 9755, Intel Xeon).", "relaxations with a learned potential, and not DFT, 15 runs (207 to 209 atoms): 4 to 17 s each on one shared H100.", "HSE06 relaxation in our DFT code, 2 runs (207 to 208 atoms): 221 to 366 s each on 16 vCPUs (AMD EPYC, AMD EPYC 9755).", "HSE06 single point with a search for lower states in our DFT code, 4 runs (208 atoms): 32 to 36 s each on one H100.", "HSE06 single point with a search for lower states in our DFT code (207 atoms): 554 s on 32 vCPUs (AMD EPYC).", "r²SCAN relaxation in our DFT code, 24 runs (208 atoms): 10 to 33 s each on one H100.", "r²SCAN single point with a search for lower states in our DFT code, 3 runs (208 atoms): 12 to 26 s each on one H100.", "HSE06 relaxation in our DFT code, 3 runs (208 atoms): 17 to 31 s each on one H100.", "HISS single point with a search for lower states in our DFT code (207 atoms): 1,538 s on 32 vCPUs (Intel Xeon).", "HISS single point with a search for lower states in our DFT code (208 atoms): 58 s on one H200.", "TASK single point with a search for lower states in our DFT code, 2 runs (207 to 208 atoms): 91 to 103 s each on 16 vCPUs (AMD EPYC).", "HISS single point with a search for lower states in our DFT code, 3 runs (208 atoms): 43 to 56 s each on one H100.", "TASK single point with a search for lower states in our DFT code, 3 runs (208 atoms): 11 to 19 s each on one H100.", "r²SCAN displacements of hydrogen in our DFT code (208 atoms): 1,267 s on 16 vCPUs (AMD EPYC 9755).", "HSE06 relaxation in our DFT code, 4 runs (209 atoms): 12 to 27 s each on one H200.", "HSE06 single point with a search for lower states in our DFT code, 3 runs (209 atoms): 30 to 31 s each on one H200."]}